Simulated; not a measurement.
{"formula": "CdSb2O6", "space_group": "P-31m", "property": "refractive index and optical absorption", "method": {"name": "r²SCAN by independent particles, moved to HSE06's gap, without excitons, local fields, phonons or spin–orbit coupling", "program": "dft", "known_error": "In our tests on 54 crystals with direct gaps over 1.2 eV, it missed the refractive index measured below the gap by 3% on average, while Abbe numbers were about a quarter too high, and absorption near the edge was often only half the measured."}, "notes": ["If p, d or f levels of Sb form a band edge, spin–orbit coupling mixes them, which can shrink the spread between polarisations.", "The onsets share the error of HSE06's gap. In our tests on 31 oxides and halides of Zn, Cd, Ga, In, Ge, Sn or Sb, HSE06's gap was nearly always narrower than the measured one, by 0.55 eV on average.", "The remaining notes are on the crystal's structure and ground state.", "The gap of an oxide of Zn, Cd, In or tetravalent Sn in r²SCAN is often half the real one."], "structure": {"cell": {"a": 5.26, "c": 4.827}, "sites": [["Cd", "1a", 0, 0, 0], ["Sb", "2d", "1/3", "2/3", 0.5], ["O", "6k", 0.3657, 0, 0.2764]], "relaxed_in": "r²SCAN", "starting_structure": "a calculated one from the Materials Project"}, "values": {"refractive_index_at_long_wavelengths": 1.9, "electronic_permittivity": 3.63, "refractive_index_at_589_nm": 1.94, "refractive_index_at_589_nm_by_polarisation": {"across c": 1.96, "along c": 1.9}, "birefringence_at_long_wavelengths": 0.062, "birefringence_at_589_nm": 0.062, "abbe_number": 35, "onset_of_direct_absorption_at_1_per_μm_eV": 3.88, "onset_above_band_gap_eV": 0.34, "onset_of_direct_absorption_at_10_per_μm_eV": 5.08, "direct_absorption_at_589_nm_per_μm": 0, "efficiency_of_an_ideal_solar_cell_0.5_μm_thick_by_direct_absorption_percent": 0.1}, "measured": ["The measured optical gap is 3.48 eV, at an unstated temperature, from a diffuse-reflectance Tauc plot, on a powder, taken here to be of the form with space group P-31m (Claes et al., Chemistry of Materials, 2026).", "A measured optical gap includes the effect of vibrations, which usually narrow it, by as much as 1 eV in the widest gaps. The exciton's binding lowers it too, and only some calculations include that. It can lie above a calculated one where the gap is indirect or forbidden, or where it is read from a Tauc plot, which depends on the kind of transition that is assumed."], "ground_state": {"method": "r²SCAN", "program": "dft", "energy_above_hull_meV_per_atom": 0, "magnetic_order": "none"}, "notes_on_the_results": {"notes": ["Every transition is moved up by 1.08 eV, which makes the least direct gap 3.84 eV, as in HSE06. The band gap in HSE06 is 3.53 eV, and without phonons nothing is absorbed between the two.", "The transition across r²SCAN's least direct gap, at Γ, is allowed: its Kane energy 2|p|²/m is 1.74 eV, as a mean over polarisations (0.00 across c and 5.2 along c).", "Some polarisation reaches 1 per μm at 3.84 eV, and at 4.16 eV all of them do, a spread of 0.32 eV. By axis, it is first reached at 4.16 eV across c and 3.84 eV along c.", "Up to 11 eV, the mean ε₂, smoothed, has a peak of 4.9 at 10.4 eV."]}, "run_times": {"this_property": ["HSE06 single point with band energies (9 atoms, 96 k-points, bands at 1 k-point): 11 s on 16 vCPUs (AMD EPYC).", "r²SCAN single point with independent-particle optics, 2 runs (9 atoms, 150 k-points): 8 s (1 k-point for the optics, 15 empty bands) and 1.9 min (27 empty bands) on 4 vCPUs (AMD EPYC).", "Together these used 11 vCPU-minutes."]}}